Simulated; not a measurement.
{"formula": "RbCdScS3", "space_group": "P2_1/m", "property": "refractive index and optical absorption", "method": {"name": "r²SCAN+rVV10 by independent particles, moved to HSE06's gap, without excitons, local fields, phonons or spin–orbit coupling", "program": "dft", "known_error": "In our tests on 54 crystals with direct gaps over 1.2 eV, it missed the refractive index measured below the gap by 3% on average, while Abbe numbers were about a quarter too high, and absorption near the edge was often only half the measured."}, "notes": ["The onsets share the error of HSE06's gap. In our tests on 150 semiconductors to which it gave 1 to 4 eV, HSE06 missed the measured gap by 0.3 eV on average, and was up to about 1 eV too narrow in ionic ones.", "The remaining notes are on the crystal's structure and ground state.", "The gap in r²SCAN+rVV10 is typically 20 to 30% too narrow, by our tests."], "structure": {"cell": {"a": 8.489, "b": 3.941, "c": 9.779, "beta": 109.79}, "sites": [["Rb", "2e", 0.23, 0.25, 0.2493], ["Cd", "2e", 0.0862, 0.25, 0.6182], ["Sc", "2e", 0.6677, 0.25, 0.123], ["S", "2e", 0.124, 0.25, 0.8783], ["S", "2e", 0.5238, 0.25, 0.8562], ["S", "2e", 0.7665, 0.25, 0.446]], "relaxed_in": "r²SCAN+rVV10", "starting_structure": "a calculated one from the Alexandria database"}, "values": {"refractive_index_at_long_wavelengths": 2.23, "electronic_permittivity": 4.96, "refractive_index_at_589_nm": 2.35, "refractive_index_at_589_nm_by_polarisation": {"at 30° from a": 2.23, "along b": 2.38, "at 50° from c": 2.44}, "birefringence_at_long_wavelengths": 0.155, "birefringence_at_589_nm": 0.212, "abbe_number": 13, "onset_of_direct_absorption_at_1_per_μm_eV": 3.49, "onset_above_band_gap_eV": 0.29, "onset_of_direct_absorption_at_10_per_μm_eV": 3.71, "direct_absorption_at_589_nm_per_μm": 0, "efficiency_of_an_ideal_solar_cell_0.5_μm_thick_by_direct_absorption_percent": 1.4}, "ground_state": {"method": "r²SCAN+rVV10", "program": "dft", "energy_above_hull_meV_per_atom": 72, "magnetic_order": "none"}, "notes_on_the_results": {"notes": ["Every transition is moved up by 0.73 eV, which makes the least direct gap 3.20 eV, as in HSE06. That is also its band gap.", "The transition across r²SCAN+rVV10's least direct gap, at Γ, is forbidden or nearly so: its Kane energy 2|p|²/m is under 0.01 eV. The first transition at that point whose mean Kane energy is 1 eV or more lies 0.28 eV higher.", "Some polarisation reaches 1 per μm at 3.47 eV, and at 3.68 eV all of them do, a spread of 0.21 eV. The first polarisation lies along b and the last at 28° from c, 90° apart.", "Up to 10 eV, the mean ε₂, smoothed by 0.1 eV, has peaks of 5.9 at 4.0 eV, 6.8 at 6.2 eV and 4.9 at 8.2 eV.", "Sunlight (AM1.5G) offers 1.1 mA/cm² above the band gap of 3.20 eV, of which a film 500 nm thick on a mirror, with no reflection at its front, absorbs 0.5. With only the radiative loss of a perfect absorber with that gap, a film's efficiency would be 1.4%."]}, "run_times": {"this_property": ["HSE06 single point with band energies (12 atoms, 48 k-points, bands at 6 k-points): 24 s on 16 vCPUs (Intel Xeon).", "r²SCAN+rVV10 single point with independent-particle optics (12 atoms, 60 k-points, 30-point k-mesh for the optics, 124 bands, k·p interpolation between the k-points): 35 s on 4 vCPUs (AMD EPYC).", "r²SCAN+rVV10 single point with independent-particle optics (12 atoms, 60 k-points, 1 k-point for the optics, 32 empty bands): 19 s on 4 vCPUs (AMD EPYC).", "Together these used 10 vCPU-minutes."]}}